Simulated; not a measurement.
{"formula": "Cs2Np2S5", "space_group": "Cmce", "property": "electric field gradients and quadrupole couplings", "method": {"name": "r²SCAN+rVV10", "program": "dft", "known_error": "In our tests on 74 crystals, none a known magnet or with a U, 83 quadrupole couplings lay typically 10% from the measured ones, but small ones can be far off, and in four salts with nearly degenerate d orbitals Fe's Mössbauer splittings were mostly 1.6 to 3 times too large."}, "notes": ["The gradients are for atoms at rest. Vzz is the tensor's principal value of largest size. A coupling is the size of eQVzz/h, for the isotope's tabulated quadrupole moment Q (Stone, IAEA, INDC(NDS)-0833, 2021). A site's number counts its element's sites in the structure's order.", "Spin–orbit coupling is left out, which can move the gradients at and beside Np. In our tests it moved some heavy elements' by next to nothing, and Bi's in Bi₂Se₃ by over half.", "The gradients are those of the magnetic state, whose order, uneven filling of the orbitals or slight distortion can give a site a gradient or an asymmetry that the structure's symmetry forbids. Where it makes a site's atoms differ, the largest is given. An NQR line leaves out the hyperfine field of that order, which would split it.", "The remaining notes are on the crystal's structure and ground state.", "A partly filled 5f shell has several states in r²SCAN, and a calculation can end in one that is up to 0.1 eV per atom above the lowest, with another gap and another ranking of the magnetic orders.", "The ground state's moments on neptunium are the spins alone, without the orbital moments that spin–orbit coupling brings. The real moments on neptunium, and their order, may be quite different, or they may vanish.", "r²SCAN puts the filled 5f levels of neptunium too high and the empty ones too low, which can close a gap, and then makes its magnetic order unreliable.", "r²SCAN+rVV10 can give a metal moments that are too large, or that the real one lacks, and can choose the wrong order."], "caution": "Some of these results are doubtful; see the notes after them.", "structure": {"cell": {"a": 16.609, "b": 7.735, "c": 7.664}, "sites": [["Cs", "8d", 0.2092, 0, 0], ["Np", "8f", 0, 0.1506, 0.3254], ["S", "4a", 0, 0, 0], ["S", "16g", 0.1013, 0.1441, 0.6441]], "relaxed_in": "r²SCAN+rVV10", "starting_structure": "a calculated one from the Open Quantum Materials Database"}, "values": {"sites": {"Cs": {"Vzz_1e21_V_per_m2": -11.2, "asymmetry": 0.47, "isotope": "133Cs", "quadrupole_coupling_size_MHz": 0.925, "highest_NQR_line_MHz": 0.194}, "Np": {"Vzz_1e21_V_per_m2": null}, "S1": {"Vzz_1e21_V_per_m2": -4.26, "asymmetry": 0.41, "Vzz_axis": "along a", "isotope": "33S", "quadrupole_coupling_size_MHz": 7.14, "highest_NQR_line_MHz": 3.67}, "S2": {"Vzz_1e21_V_per_m2": 2.86, "asymmetry": 0.77, "Vzz_axis": "at 87° to its shortest bond (to Np)", "isotope": "33S", "quadrupole_coupling_size_MHz": 4.79, "highest_NQR_line_MHz": 2.63}}}, "ground_state": {"method": "r²SCAN+rVV10", "program": "dft", "energy_above_hull_meV_per_atom": 8, "magnetic_order": "ferromagnetic", "kind_of_order_is_decided_in_this_method": false}, "notes_on_the_results": {"notes": ["In 10²¹ V/m², Vzz comes out as −15.1 (asymmetry 0.14) at Np. That isn't given as a value, since the f shell may be partly filled, and this calculation can't be relied on for which of its orbitals are filled.", "By Löwdin's projections, S1's p orbital along the axis of Vzz holds 1.58 electrons, and the two across it 1.47 each on average; S2's p orbital along the axis of Vzz holds 1.49 electrons, and the two across it 1.53 each on average. These counts move charge from anions to cations, so they compare only between sites with like neighbours, and to about 0.03 electron. In our tests an imbalance of under 0.2 electron followed the gradient poorly.", "At Cs, a coarser mesh of k-points may change the gradient by up to a quarter, or by 0.04 × 10²¹ V/m² where it is small.", "The remaining notes are on the crystal's structure and ground state.", "The magnetic order is undecided, since the lowest states are too close to rank with confidence.", "The ground state's bands, in r²SCAN+rVV10, touch or overlap only slightly, and that functional can close a real gap."]}, "run_times": {"this_property": ["r²SCAN+rVV10 single point with electric field gradients, 2 runs (18 atoms, spin-polarised): 85 s (200 k-points) and 2.4 min (420 k-points) on 16 vCPUs (AMD EPYC).", "r²SCAN+rVV10 single point (18 atoms, 200 k-points, spin-polarised): 2.7 min on 16 vCPUs (Intel Xeon).", "Together these used 1.8 vCPU-hours."]}}